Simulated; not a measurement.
{"formula": "PrAgOSe", "space_group": "P4/nmm", "property": "refractive index and optical absorption", "method": {"name": "r²SCAN by independent particles, moved to HSE06's gap, without excitons, local fields, phonons or spin–orbit coupling", "program": "our DFT code", "known_error": "We have no test with 4f electrons held in the core, and in our tests on 54 other crystals with direct gaps over 1.2 eV, it missed the refractive index measured below the gap by 3% on average."}, "notes": ["The 4f electrons of Pr are held in the core, so every transition from or to them is missing, and the real crystal can absorb light below these onsets.", "The onsets share the error of HSE06's gap. In our tests on 80 compounds of Cu or Ag, HSE06 missed the measured gap by 0.35 eV on average, and was usually too narrow.", "The remaining notes are on the crystal's structure and ground state.", "Pr is calculated as trivalent, with its 4f electrons held in the core, so their moment and levels are left out. Its PAW file is pslibrary's, regenerated with an added f projector that was set by agreement with VASP.", "Pr's filled 4f level can really lie above the anions' bands, and narrow the gap greatly.", "r²SCAN puts Cu's and Ag's filled d levels too high, so such a compound's gap is typically 0.6 to 1.1 eV too narrow, and can close."], "caution": "Some of these results are doubtful; see the notes after them.", "values": {"refractive_index_at_long_wavelengths": 2.56, "electronic_permittivity": 6.58, "refractive_index_at_589_nm": 2.84, "refractive_index_at_589_nm_by_polarisation": {"across c": 2.88, "along c": 2.77}, "birefringence_at_long_wavelengths": 0.01, "birefringence_at_589_nm": 0.103, "abbe_number": null, "onset_of_direct_absorption_at_1_per_μm_eV": 2.12, "onset_above_band_gap_eV": 0.04, "onset_of_direct_absorption_at_10_per_μm_eV": 3.16, "direct_absorption_at_589_nm_per_μm": 0.75, "efficiency_of_an_ideal_solar_cell_0.5_μm_thick_by_direct_absorption_percent": 19.0}, "structure": {"origin_choice": 2, "cell": {"a": 4.095, "c": 9.449}, "sites": [["Ag", "2a", 0.75, 0.25, 0], ["Pr", "2c", 0.25, 0.25, 0.3733], ["O", "2b", 0.75, 0.25, 0.5], ["Se", "2c", 0.25, 0.25, 0.8012]], "relaxed_in": "r²SCAN", "starting_structure": "a calculated one, made by putting other elements into a structure from the Materials Project or the Crystallography Open Database and relaxing it with the learned potential PET-OMat"}, "ground_state": {"method": "r²SCAN", "program": "our DFT code", "energy_above_hull_meV_per_atom": 0, "magnetic_order_without_4f_moments": "none"}, "notes_on_the_results": {"notes": ["Every transition is moved up by 0.49 eV, which makes the least direct gap 2.08 eV, as in HSE06. That is also its band gap.", "The transition across r²SCAN's least direct gap, at Γ, is allowed: its Kane energy 2|p|²/m is 2.78 eV, as a mean over polarisations (4.2 across c and 0.00 along c). That is summed over the 2 transitions within about 0.03 eV of the lowest.", "Some polarisation reaches 1 per μm at 2.10 eV, and at 2.74 eV all of them do, a spread of 0.64 eV. By axis, it is first reached at 2.10 eV across c and 2.74 eV along c.", "Up to 9 eV, the mean ε₂, smoothed by 0.1 eV, has peaks of 9.5 at 5.1 eV, 8.4 at 5.8 eV and 7.8 at 7.5 eV.", "Light of 589 nm lies above the direct gap, so the index there is the real part of a complex one, which we haven't tested and which can change fast with the wavelength. The mean index rises by 0.1567 from 656 to 486 nm, for an Abbe number of 11.8, which doesn't count, since the crystal absorbs at or near those wavelengths.", "Sunlight (AM1.5G) offers 12.9 mA/cm² above the band gap of 2.08 eV, of which a film 500 nm thick on a mirror, with no reflection at its front, absorbs 11.6. With only the radiative loss of a perfect absorber with that gap, a film's efficiency would be 19.0%."]}, "run_times": {"this_property": ["Our DFT code, HSE06 single point (8 atoms, 64 k-points): 22 s on 16 vCPUs (Intel Xeon).", "Our DFT code, r²SCAN single point with independent-particle optics (8 atoms, 100 k-points, 50-point k-mesh for the optics, 94 bands, k·p interpolation between the k-points): 50 s on 4 vCPUs (Intel Xeon).", "Our DFT code, r²SCAN single point with independent-particle optics (8 atoms, 100 k-points, 1 k-point for the optics, 24 empty bands): 15 s on 4 vCPUs (Intel Xeon).", "Together these used 10 vCPU-minutes."]}}